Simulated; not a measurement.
{"formula": "MnOF2", "space_group": "P-1", "property": "magnetic ground state among collinear orders", "method": {"name": "r²SCAN+U+rVV10 (U = 1.7 eV on Mn)", "program": "dft", "known_error": "On oxides and halides with a U in our tests, it told rightly whether a magnet has a net moment or is an antiferromagnet in 158 of 184, missed measured ordered moments by 0.3 μB on average, and gave an order to 10 of 11 that really have none. Its competing phases and elements may have used any of our builds. Put on one zero, their energies agreed within 0.13 meV per atom in nine of ten, but about one magnetic run in fifty ended in another state."}, "notes": ["The moments are spins alone, and a site's is that within a sphere whose radius is about 0.4 of its atom's shortest bond.", "The crystal's structure is within 0.1 Å of space group C2/m.", "In our tests on five chlorides and bromides, the gap in r²SCAN with a U was up to 1.5 eV too narrow. We have tested no fluoride, whose gap may be several eV too narrow."], "caution": "Some of these results are doubtful; see the notes after them.", "values": {"magnetic_order": "antiferromagnetic", "kind_of_order_is_decided_in_this_method": false, "net_moment_μB_per_formula_unit": 0.0, "site_moments_μB": {"Mn": [4.26, -4.26], "O": [0.56, -0.56]}, "list_of_orders": [{"order": "the ground state's order (spins opposed in 2/3 of the Mn–Mn pairs at 3.32 Å, 1/3 at 5.75 Å and none at 6.30 Å)", "energy_meV_per_magnetic_atom": -0.4}, {"order": "parallel spins on Mn with O opposed", "energy_meV_per_magnetic_atom": 0}, {"order": "spins opposed in 2/3 of the Mn–Mn pairs at 3.32 Å, 2/3 at 5.75 Å and none at 6.30 Å", "energy_meV_per_magnetic_atom": 0.0}, {"order": "parallel spins on Mn with O opposed, with other directions of the spins on O (a net 5.0 μB per formula unit)", "energy_meV_per_magnetic_atom": 10.3}]}, "structure": {"cell": {"a": 3.316, "b": 5.737, "c": 6.996, "alpha": 105.88, "beta": 103.65, "gamma": 89.97}, "sites": [["Mn", "2i", 0.2625, 0.2578, 0.5225], ["O", "2i", 0.5172, 0.6083, 0.0392], ["F", "2i", -0.1745, 0.4817, 0.6502], ["F", "2i", 0.3166, 0.9489, 0.6357]], "relaxed_in": "r²SCAN+U+rVV10 (U = 1.7 eV on Mn)", "starting_structure": "a calculated one from the Alexandria database"}, "ground_state": {"method": "r²SCAN+U+rVV10", "program": "dft", "energy_above_hull_meV_per_atom": 165}, "notes_on_the_results": {"notes": ["By their coarse meshes of k-points, the list's energies can be several meV off.", "The crystal's relaxation moved far from the starting structure.", "Started from a learned potential's guess instead, DFT relaxes the crystal into another form, with space group C2/m and 12.49 Å³ per atom, which is 37 meV per atom lower, and which the energy above the hull doesn't count. That form is antiferromagnetic, with moments of up to 4.31 μB within atomic spheres.", "Another structure of this formula, one from the Materials Project in space group P2_1/c, lies 27 meV per atom below the crystal.", "The crystal holds O₂ or O₃ units that are hardly reduced. They gain from oxygen's fitted energy without having reacted, so it looks more stable than it is.", "The magnetic order is undecided, since the lowest states are too close to rank with confidence. One of them has a net moment of 4.0 μB per formula unit, and the values are for another. Spins are opposed in 2/3 of the Mn–Mn pairs at 3.32 Å. The spins form (100) layers 1.5 to 1.7 Å apart, two up and two down.", "This is the lowest state found from 78 collinear starts. The list's distances and energies, per Mn, are from rougher runs with fewer k-points, on one structure close to the final one. With the two compared states relaxed and with the full k-points, this state lies 0.2 meV per Mn below the state whose large Mn spins are parallel. The gap depends on the order: in r²SCAN+U+rVV10 and on the same k-points, another state, with a net moment of 4.0 μB per formula unit, has a gap that is 0.39 eV narrower. Spins are opposed in all of the contacts between its O₂ radicals and their nearest Mn atoms, at 2.86 Å. In the list, each spin on O was started as it lies to its nearest metal spin in this state, unless it has other directions. The list leaves out further states."]}}